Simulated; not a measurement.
{"formula": "NbOF3", "space_group": "P-1", "property": "Bader charges", "method": {"name": "r²SCAN+rVV10, with Bader's analysis of the density", "program": "our DFT code", "known_error": "In our tests on over 100 crystals, our DFT code's and VASP's mean charges of an element differed by 0.01 e in the median, and by about 0.3 e at most, in perchlorates, where our DFT code's match a calculation with all the electrons."}, "notes": ["Sites are numbered by element in the order of the structure's list, and are given only where an element's atoms differ by 0.05 e or more.", "A Bader charge is not an oxidation state: in a salt it's usually smaller, and in an alloy it also counts how the atoms share the space.", "Our own script averages the atoms' charges, and gives any maximum of the density on a bond between two like atoms of a non-metal or metalloid to those atoms.", "The remaining notes are on the crystal's structure and ground state.", "In a wide-gap oxide of Ti, V, Nb, Ta, Mo or W, the gap in r²SCAN+rVV10 is typically 0 to 15% below the measured edge of absorption, by our tests."], "structure": {"cell": {"a": 6.024, "b": 7.624, "c": 8.673, "alpha": 101.67, "beta": 104.45, "gamma": 113.67}, "sites": [["Nb", "2i", 0.0125, 0.0351, 0.2068], ["Nb", "2i", 0.1537, 0.4075, 0.6302], ["O", "2i", 0.0585, 0.208, 0.7196], ["O", "2i", 0.0748, 0.2177, 0.4022], ["F", "2i", 0.0536, 0.1813, 0.0456], ["F", "2i", 0.1933, 0.621, 0.8015], ["F", "2i", 0.198, 0.6186, 0.488], ["F", "2i", 0.346, 0.0636, 0.2429], ["F", "2i", 0.3477, 0.0868, 0.8995], ["F", "2i", 0.5075, 0.4978, 0.6838]], "relaxed_in": "r²SCAN+rVV10", "starting_structure": "a calculated one from the Alexandria database"}, "values": {"mean_charges_e": {"Nb": 3.03, "O": -1.09, "F": -0.65}, "charges_of_unlike_sites_e": {"F1": -0.69, "F2": -0.62, "F3": -0.71, "F4": -0.63, "F5": -0.61, "F6": -0.62}, "mean_basin_volumes_Å3": {"Nb": 9.1, "O": 16.3, "F": 15.4}}, "ground_state": {"method": "r²SCAN+rVV10", "program": "our DFT code", "energy_above_hull_meV_per_atom": 71, "magnetic_order": "none"}, "notes_on_the_results": {"notes": ["The basins leave out 14% of the cell, where the density is under 0.001 electrons per bohr³.", "The remaining notes are on the crystal's structure and ground state.", "The crystal lies 71 meV per atom above another structure of this formula, one from our own calculations in space group Cmcm."]}, "run_times": {"this_property": ["Our DFT code, r²SCAN+rVV10 single point with Bader charges (20 atoms, 120 k-points): 19 s on 16 vCPUs (Intel Xeon)."]}}